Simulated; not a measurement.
{"formula": "Ir6Zn5Si", "space_group": "Immm", "property": "Bader charges", "method": {"name": "r²SCAN, with Bader's analysis of the density", "program": "our DFT code", "known_error": "In our tests on over 100 crystals, our DFT code's and VASP's mean charges of an element differed by 0.01 e in the median, and by about 0.3 e at most, in perchlorates, where our DFT code's match a calculation with all the electrons."}, "notes": ["A Bader charge is not an oxidation state: in a salt it's usually smaller, and in an alloy it also counts how the atoms share the space.", "Our own script averages the atoms' charges, and gives any maximum of the density on a bond between two like atoms of a non-metal or metalloid to those atoms.", "Electrons between the atoms, as in an electride, count as an atom's unless the density has a maximum there.", "The values leave out spin–orbit coupling."], "values": {"mean_charges_e": {"Ir": -0.76, "Zn": 0.63, "Si": 1.39}, "mean_basin_volumes_Å3": {"Ir": 17.5, "Zn": 9.5, "Si": 8.0}}, "structure": {"cell": {"a": 4.216, "b": 6.017, "c": 12.659}, "sites": [["Ir", "4g", 0, 0.2649, 0], ["Ir", "8l", 0, 0.242, 0.3399], ["Zn", "2b", 0, 0.5, 0.5], ["Zn", "4i", 0, 0, 0.1658], ["Zn", "4j", 0.5, 0, 0.324], ["Si", "2c", 0.5, 0.5, 0]], "relaxed_in": "r²SCAN", "starting_structure": "a calculated one from the Alexandria database"}, "ground_state": {"method": "r²SCAN", "program": "our DFT code", "energy_above_hull_meV_per_atom": 4, "magnetic_order": "none"}, "run_times": {"this_property": ["Our DFT code, r²SCAN single point with Bader charges (12 atoms, 540 k-points): 47 s on 4 vCPUs (AMD EPYC)."]}}